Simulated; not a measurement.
{"material": "Al0.67Sc0.33N with Hf on 6.25% of the cation sites and compensating vacancies on 2.08% of the cation sites, stress-free", "series": ["Wurtzites with 3 Hf on cation sites and 1 cation vacancy, in a cell of 48 formula units, stress-free: the host changes", "Al0.67Sc0.33N with 3 X on cation sites and 1 cation vacancy, in a cell of 48 formula units, stress-free: the element X changes", "Al0.67Sc0.33N with 3n Hf on cation sites and n cation vacancies, in a cell of 48 formula units, stress-free: the number n changes"], "method": "Plane-wave PAW DFT in our DFT code, with static nuclei, in a neutral periodic cell of 48 formula units, Al28Sc16Hf3N48. Structures were searched with the learned potential PET-MAD, which also proposed the steps, and relaxed on r²SCAN+rVV10's forces at the k-point (¼, ¼, ¼). Values in r²SCAN, PBEsol and LDA are each relaxed again in that functional, on its own lattice, and HSE06's are single points on the r²SCAN+rVV10 structures. Energies, gaps and charges are taken on four k-points that include Γ, after a search for lower electronic states, which also tries spin in the main method, and in the others if the gap is narrow. A gap is between the last filled and the first empty level there, a defect's included. The smooth cutoff is centred at 570 eV, or 510 eV in HSE06. The cell's size and c/a are free, and it keeps its hexagonal shape. The cations are in one fixed quasi-random arrangement. Coordinations are Hoppe's effective ones, with their weighted bond lengths. The dopants' and vacancies' sites aren't searched again in the reversed state, so it can differ in energy. Uniform reversal is a climbing elastic band on which the columns of atoms along c are held in step. The atoms are otherwise free. A barrier is its top over the starting state. That top wasn't tested for a second unstable direction, so a lower way may lie beside it. The polarisation is half the charge that a reversal moves along c, by Berry phases. Those phases, and the images' and the reversed state's energies, are at (¼, ¼, ¼). The steepest slope is the field along c at which the band's own path would run downhill throughout. Nothing is relaxed in a field, so it only estimates the intrinsic coercive field. Real films switch by nuclei and moving walls, at lower fields. The free path holds no atoms, and its barrier depends on the cell's size. It was searched with PET-MAD, on which its way between the saddles rests. The other methods have only the saddle that is highest in the main one.", "known_errors": ["The checks against measurements give mean differences, for r²SCAN+rVV10 unless another method is named. Our marks were set beforehand. A value's is in brackets, and changes between compositions or stresses have to be within 50% of their size, with 80% going the right way.", "The polarisation, against the remanent one of AlScN, AlBN, AlYN, AlGdN, GaScN and ZnMgO films: 7% off on 15 values (mark 10%); the changes are 37% off; 6 of 6 go the right way. This met our marks.", "The steepest slope of a uniform reversal's energy against its polarisation, in stress-free cells, against alloy films' coercive fields: 4.0 times as large on 9 values (mark 50%). This missed our marks. In clamped AlScN it's 6 times. Films switch by nuclei and moving walls.", "That slope's relative changes, against those of coercive fields: the changes are 39% off; 12 of 14 go the right way. This met our marks.", "Barriers have no measured values. Other dopants weren't checked, nor the effects of vacancies.", "VASP's r²SCAN+rVV10 differs by 1% on 6 barriers (of 228 meV per formula unit on average).", "In undoped crystals, on 24 barriers (of 409 meV per formula unit on average), the differences from the RPA are 3% for r²SCAN+rVV10, 4% for r²SCAN, 8% for PBEsol, 4% for LDA and 2% for HSE06.", "The free path is searched twice, the second time harder, and the lower sound one is kept. ", "Our DFT code warns that the Berry phases' mesh is coarse, but 2×2×4 k-points changed 7 polarisations by 0.2% at most.", "Another quasi-random arrangement of the dopants changed 12 uniform barriers by 4% on average, and 19 meV per formula unit at most."], "starting_state": {"r²SCAN+rVV10": {"a_A": 3.31, "c_A": 4.947, "c_over_a": 1.495, "mean_u": 0.4051, "least_and_most_buckling_of_a_column_A": [0.08, 0.6], "volume_per_cation_site_A3": 23.47, "by_element": {"Al": {"coordination": 4.0, "bond_A": 1.909, "bader_charge_e": 2.49}, "Sc": {"coordination": 4.0, "bond_A": 2.082, "bader_charge_e": 1.88}, "Hf": {"coordination": 4.2, "bond_A": 2.067, "bader_charge_e": 2.33}, "N": {"coordination": 3.7, "bond_A": 1.96, "bader_charge_e": -2.23}}}, "gap_eV": {"r²SCAN+rVV10": 2.9, "HSE06": 3.68}}, "uniform_reversal": {"by the layered hexagonal structure": {"motion": "Each buckled layer flattens, and buckles the other way.", "barrier_meV_per_formula_unit": {"r²SCAN+rVV10": 56.3, "r²SCAN": 64.7, "PBEsol": 31.0, "LDA": 25.4, "HSE06": 55.8}, "polarisation_uC_per_cm2": {"r²SCAN+rVV10": 93.2, "r²SCAN": 94.9, "PBEsol": 88.5, "LDA": 86.8}, "steepest_slope_as_a_field_there_and_back_MV_per_cm": {"r²SCAN+rVV10": [10.5, 7.4], "r²SCAN": [11.5, 8.3], "PBEsol": [6.8, 4.0], "LDA": [6.1, 3.2]}, "reversed_state's_energy_meV_per_formula_unit": {"r²SCAN+rVV10": 7.0, "r²SCAN": 8.4, "PBEsol": 4.3, "LDA": 2.2}, "r²SCAN+rVV10": {"anions'_mean_travel_against_the_cations_A": 0.891, "effective_charge_of_an_anion_over_that_travel_e": -3.06, "images": {"charge_switched_uC_per_cm2": [0.0, 5.9, 13.4, 24.4, 40.0, 61.7, 87.2, 118.2, 138.7, 154.5, 167.7, 177.9, 186.5], "energy_meV_per_formula_unit": [0.0, 3.8, 14.3, 30.9, 48.0, 55.9, 51.1, 48.9, 45.4, 35.2, 21.7, 11.2, 7.0], "largest_force_left_eV_per_A": 0.05}}, "top": {"r²SCAN+rVV10": {"a_A": 3.433, "c_A": 4.424, "c_over_a": 1.289, "mean_u": 0.4675, "least_and_most_buckling_of_a_column_A": [0.06, 0.18], "volume_per_cation_site_A3": 22.58, "by_element": {"Al": {"coordination": 4.2, "bond_A": 1.952, "bader_charge_e": 2.51}, "Sc": {"coordination": 4.6, "bond_A": 2.103, "bader_charge_e": 1.88}, "Hf": {"coordination": 4.5, "bond_A": 2.081, "bader_charge_e": 2.33}, "N": {"coordination": 4.1, "bond_A": 2.003, "bader_charge_e": -2.23}}}, "gap_eV": {"r²SCAN+rVV10": 2.07, "HSE06": 2.85}}}}, "lowest_free_path_found": {"search": "PET-MAD relaxed 28 paths, towards 1 reversed state. The one that was kept, by its r²SCAN+rVV10 top, began as the route by the layered hexagonal structure, taken by single columns. It has 13 high summits in PET-MAD, of which r²SCAN+rVV10 refined 1.", "barrier_meV_per_formula_unit": {"r²SCAN+rVV10": 39.6, "r²SCAN": 41.1, "PBEsol": 29.7, "HSE06": 37.6}, "PET-MAD": {"deepest_well_on_the_way_under_both_polar_states_meV_per_formula_unit": 4}, "r²SCAN+rVV10": {"barrier_eV_per_cell": 1.9, "barrier_over_the_lowest_uniform_one": 0.7, "columns_at_the_top": {"under a fifth of the way": 10, "on their way": 3, "over four fifths of the way": 11}}, "top": {"r²SCAN+rVV10": {"a_A": 3.358, "c_A": 4.771, "c_over_a": 1.421, "mean_u": 0.4988, "least_and_most_buckling_of_a_column_A": [-0.51, 0.5], "volume_per_cation_site_A3": 23.29, "by_element": {"Al": {"coordination": 3.9, "bond_A": 1.909, "bader_charge_e": 2.5}, "Sc": {"coordination": 4.3, "bond_A": 2.102, "bader_charge_e": 1.89}, "Hf": {"coordination": 4.5, "bond_A": 2.093, "bader_charge_e": 2.36}, "N": {"coordination": 3.7, "bond_A": 1.967, "bader_charge_e": -2.23}}}, "gap_eV": {"r²SCAN+rVV10": 2.62, "HSE06": 3.43}}}, "changes": {"from": "AlN with Sc on 33.3% of the cation sites, stress-free", "the barrier to uniform reversal by the layered hexagonal structure, in meV per formula unit": {"r²SCAN+rVV10": -25.5, "r²SCAN": -26.5, "PBEsol": -21.7, "LDA": -20.6, "HSE06": -24.5, "methods_agree_on_the_sign": "yes"}, "the barrier on the lowest free path found, in meV per formula unit": {"r²SCAN+rVV10": -20.4, "r²SCAN": -17.0, "HSE06": -19.3, "methods_agree_on_the_sign": "yes among these, but there is no value in LDA"}, "the polarisation that reverses by the layered hexagonal structure, in μC/cm²": {"r²SCAN+rVV10": -17.3, "r²SCAN": -16.4, "PBEsol": -19.9, "LDA": -21.8, "methods_agree_on_the_sign": "yes"}}, "r²SCAN+rVV10_structure_at_the_top_by_the_layered_hexagonal_structure": {"cell_A": [[10.3, 0.0, 0.0], [0.0, 11.893, 0.0], [0.0, 0.0, 8.848]], "fractional_positions": {"Al": "0.9975 0.0098 0.9871; 0.1635 0.2464 0.9831; 0.9997 0.1596 0.2375; 0.9956 0.0050 0.4834; 0.1589 0.2441 0.4859; 0.9971 0.1631 0.7322; 0.1630 0.4132 0.7217; 0.1589 0.9257 0.2329; 0.9972 0.6674 0.7222; 0.1591 0.9236 0.7401; 0.3315 0.1659 0.2423; 0.5015 0.4097 0.2479; 0.5067 0.2446 0.4843; 0.3329 0.4940 0.9885; 0.5004 0.7512 0.9779; 0.5061 0.9202 0.2389; 0.5077 0.7533 0.4933; 0.5038 0.9152 0.7323; 0.8378 0.2416 0.9904; 0.6679 0.1605 0.2404; 0.6680 0.9987 0.4913; 0.8288 0.2360 0.4778; 0.6725 0.1621 0.7299; 0.8326 0.9257 0.2441; 0.6656 0.5008 0.4864; 0.8272 0.7602 0.4983; 0.6697 0.6744 0.7330; 0.8377 0.9251 0.7261", "Sc": "0.1629 0.4055 0.2449; 0.0085 0.4960 0.9731; 0.1626 0.7559 0.9802; 0.1643 0.7623 0.4899; 0.3327 0.9989 0.9854; 0.5014 0.2483 0.9858; 0.3360 0.9968 0.4800; 0.3279 0.1680 0.7249; 0.5002 0.4138 0.7188; 0.3399 0.6702 0.2315; 0.3291 0.4966 0.4780; 0.3362 0.6669 0.7341; 0.6700 0.0004 0.9771; 0.8356 0.4079 0.2502; 0.8345 0.7620 0.9702; 0.6647 0.6736 0.2372", "Hf": "0.9925 0.6683 0.2533; 0.8457 0.4118 0.7068; 0.6670 0.4982 0.9808", "N": "0.9939 0.0013 0.2203; 0.1637 0.2301 0.2165; 0.9961 0.1639 0.4653; 0.1725 0.3980 0.4710; 0.0011 0.0036 0.7132; 0.1486 0.2504 0.7149; 0.9996 0.1684 0.9676; 0.1810 0.4054 0.9580; 0.9971 0.5014 0.2070; 0.1617 0.7618 0.2212; 0.9855 0.6858 0.4800; 0.1532 0.9314 0.4600; 0.0092 0.5051 0.7256; 0.1573 0.7617 0.7240; 0.9965 0.6683 0.9560; 0.1517 0.9294 0.9734; 0.3384 0.0008 0.2240; 0.5024 0.2459 0.2288; 0.3340 0.1740 0.4689; 0.5110 0.4100 0.4703; 0.3317 0.9877 0.7185; 0.5137 0.2405 0.7105; 0.3243 0.1707 0.9676; 0.4943 0.4207 0.9646; 0.3448 0.4909 0.2181; 0.5027 0.7657 0.2122; 0.3465 0.6777 0.4708; 0.5160 0.9110 0.4716; 0.3241 0.4939 0.7174; 0.5131 0.7554 0.7203; 0.3423 0.6601 0.9716; 0.5010 0.9070 0.9608; 0.6675 0.0003 0.2231; 0.8341 0.2319 0.2223; 0.6654 0.1582 0.4674; 0.8029 0.3959 0.4746; 0.6673 0.0000 0.7149; 0.8354 0.2335 0.7086; 0.6785 0.1713 0.9650; 0.8317 0.3996 0.9585; 0.6574 0.4953 0.2186; 0.8314 0.7684 0.2189; 0.6682 0.6683 0.4758; 0.8318 0.9228 0.4763; 0.6751 0.5131 0.7148; 0.8296 0.7583 0.7178; 0.6588 0.6705 0.9622; 0.8468 0.9313 0.9569"}}, "notes_on_the_results": {"doubts": ["In LDA no saddle was found near the free path's top, so it has no value there."]}, "run_times": ["one route's r²SCAN+rVV10 relaxations and elastic bands in our DFT code, with starts and steps from PET-MAD (95 atoms): 1,261 s on 8 vCPUs (Intel Xeon).", "a search for paths with PET-MAD, and its r²SCAN+rVV10 saddles in our DFT code, 5 runs (95 atoms): 1,820 to 4,898 s each on 16 vCPUs (AMD EPYC, Intel Xeon).", "r²SCAN+rVV10 single points in our DFT code, with a search for lower electronic states and Bader charges (95 atoms): 856 s on 8 vCPUs (AMD EPYC 9755).", "the phases, bands and saddle relaxed again in r²SCAN, in our DFT code, with steps from PET-MAD (95 atoms): 780 s on 8 vCPUs (AMD EPYC 9755).", "r²SCAN single points in our DFT code, with a search for lower electronic states (95 atoms): 417 s on 8 vCPUs (AMD EPYC 9755).", "the phases, bands and saddle relaxed again in PBEsol, in our DFT code, with steps from PET-MAD (95 atoms): 787 s on 8 vCPUs (AMD EPYC 9755).", "PBEsol single points in our DFT code, with a search for lower electronic states (95 atoms): 134 s on 8 vCPUs (AMD EPYC 9755).", "the phases, bands and saddle relaxed again in LDA, in our DFT code, with steps from PET-MAD (95 atoms): 775 s on 8 vCPUs (AMD EPYC 9755).", "LDA single points in our DFT code, with a search for lower electronic states (95 atoms): 113 s on 8 vCPUs (AMD EPYC 9755).", "HSE06 single points in our DFT code, with a search for lower electronic states (95 atoms): 58 s on one H100.", "r²SCAN+rVV10 single points in our DFT code, with a search for lower electronic states and Berry phases (95 atoms): 570 s on 16 vCPUs (AMD EPYC 9755).", "r²SCAN single points in our DFT code, with a search for lower electronic states and Berry phases (95 atoms): 766 s on 8 vCPUs (AMD EPYC 9755).", "PBEsol single points in our DFT code, with a search for lower electronic states and Berry phases (95 atoms): 208 s on 8 vCPUs (AMD EPYC 9755).", "LDA single points in our DFT code, with a search for lower electronic states and Berry phases (95 atoms): 194 s on 8 vCPUs (AMD EPYC 9755)."]}